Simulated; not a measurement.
{"formula": "ScPd4Al3", "space_group": "R-3m", "property": "plasma frequency and Fermi velocity", "method": {"name": "r²SCAN", "program": "The DFT code and BoltzTraP2 26.3.1", "known_error": "In our tests on 28 metals, its plasma frequencies missed the measured ones by 13% in the median and were mostly too high, most of all in the magnets Fe and FeSn, at 1.7 and 2.6 times the measured."}, "notes": ["BoltzTraP2 interpolated the bands from 3818 irreducible k-points. The sums over the Fermi surface are at 300 K, without spin–orbit coupling. The plasma frequency is Drude's, unscreened. All electrons are taken to have one mean free path λ, which isn't calculated. Correlations that make electrons heavier are left out."], "structure": {"cell": {"a": 4.396, "c": 21.665}, "sites": [["Sc", "3a", 0, 0, 0], ["Pd", "6c", 0, 0, 0.1282], ["Pd", "6c", 0, 0, 0.3814], ["Al", "3b", 0, 0, 0.5], ["Al", "6c", 0, 0, 0.2491]], "relaxed_in": "r²SCAN", "starting_structure": "a calculated one from the Alexandria database"}, "values": {"plasma_frequency_eV": 5.97, "rms_fermi_velocity_1e5_m_per_s": 7.44, "resistivity_times_mean_free_path_1e-16_ohm_m2": 10.5, "lowest_plasma_frequency_eV": 5.74, "highest_plasma_frequency_eV": 6.08, "resistivity_times_mean_free_path_along_best_axis_1e-16_ohm_m2": 10.1, "resistivity_times_mean_free_path_along_worst_axis_1e-16_ohm_m2": 11.3}, "ground_state": {"method": "r²SCAN", "program": "dft", "energy_above_hull_meV_per_atom": 29, "magnetic_order": "none"}, "notes_on_the_results": {"notes": ["The plasma frequency is 6.08 eV in the ab plane and 5.74 along c, with a root mean square of 5.97. On their own k-mesh, these sums have 0.37 states per eV and atom at the Fermi level.", "The resistivity times λ is 10.1 × 10⁻¹⁶ Ω m² in the ab plane and 11.3 along c, with a harmonic mean of 10.5."]}, "run_times": {"this_property": ["r²SCAN single point with band energies, 2 runs (8 atoms, 392 k-points): 13 s (bands at 88 k-points) and 18 s (bands at 169 k-points) on 4 vCPUs (AMD EPYC).", "r²SCAN single point with band energies, 9 runs (8 atoms, 392 k-points): from 8 s (bands at 512 k-points) to 19 s (bands at 1,248 k-points) on 16 vCPUs (AMD EPYC), summing to 2.0 min.", "BoltzTraP2, band interpolation and Boltzmann transport, 4 runs (8 atoms, 5 bands): from 9 s (88 irreducible k-points) to 17 s (1,248 irreducible k-points) on 4 vCPUs (AMD EPYC), summing to 47 s.", "BoltzTraP2, band interpolation and Boltzmann transport (8 atoms, 5 bands, 3,818 irreducible k-points): 1.8 min on 32 vCPUs (AMD EPYC).", "Together these used 94 vCPU-minutes."]}}